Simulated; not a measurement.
{"material": "V₃Ir on SiGe(001)", "family": "metallic compounds on silicon and germanium", "design": {"semiconductor": "SiGe", "face": "(001)", "contact": "V3Ir"}, "name": "V₃Ir on SiGe(001)", "semiconductor": "SiGe", "semiconductor_face": "(001)", "contact": "V3Ir", "contact_structure": "relaxed from COD 1523683", "contact_space_group": "Pm-3n", "spin": "none, so any magnetic order is left out", "terminating_element": null, "segregated_element": null, "method": "Periodic cells of alternating semiconductor and contact, each with two interfaces and its own orientation of the contact, which takes the strain. The learned potential PET-MAD chose each cell's endings and arrangement. Our DFT code then relaxed all but the semiconductor's middle in r²SCAN (PAW, 480 eV). A barrier joins r²SCAN's Fermi level to the bulk's HSE06 band edges through the electrostatic potential in that middle, with spin–orbit coupling in the valence edge. It and the interface energy are means of the cell's two interfaces. The interface energy is against the bulk semiconductor and the strained contact, whose strain energy is the learned potential's, at the chemical potentials given, which are in the middle of any range that is left free, and against the pure element for any added atoms. That with no reservoir has each cell at the potentials that favour it least, of those that the two crystals allow. A relaxation has settled once its forces are under 0.12 eV/Å and the next step promises under 0.03 eV, or once they are under 0.35 eV/Å and two steps have gained under 0.03 eV.", "check_against_measurements": {"summary": "This method failed its comparison with measurements on such contacts. Against published barriers of 12 compound contacts on Si and Ge, half of them sputtered nitrides and most with one reading, it was 0.30 eV off (root mean square). The difference between two contacts was 0.36 eV off, which is worse than the 0.26 eV of predicting none, and had the right sign in only 7 of 18 pairs that differ by 0.2 eV or more. Three of the nitrides, including the worst miss, had an amorphous layer at the interface, which the calculation lacks, but it fails without them too. SiGe and interface energies are unchecked. So these values are this method's, and aren't known to be a real contact's.", "properties": {}}, "notes": ["with one cell, the barrier is that of the arrangement found, and another search could give a different one", "every interface is clean and at 0 K; the search lets the outer 3 to 4 Å of each crystal mix, which for a reactive metal can take up most or all of the contact, as that may be only 11 Å thick", "the search is short and can miss the lowest arrangement, and the barriers have no image lowering or band bending", "the k-mesh is shifted to leave out the zone's centre, so states at a band's very edge aren't sampled; a negative barrier means that the Fermi level lies in the band, and its size is rough", "VASP supplied the band edges' small steps from the k-mesh to the true extrema, and the spin–orbit shift", "SiGe is an ordered crystal, which stands for the alloy with equal parts"], "caution": "Some of these results are doubtful; see the notes after them.", "electron_barrier_eV": 0.75, "hole_barrier_eV": 0.28, "hse06_band_gap_eV": 1.03, "interface_energy_J_per_m2": 0.85, "interface_energy_with_no_reservoir_J_per_m2": 1.15, "values_are": "means over the cells", "cells_without_a_result": 0, "barrier_standard_error_eV": 0.21, "barrier_standard_error_is": "from the difference between a cell's two interfaces", "chemical_potentials_against_the_elements_eV": {"Si": 0.01, "Ge": 0.01, "V": -0.37, "Ir": -1.14}, "cells": [{"contact_face": "(110)", "contact_strains_percent": [1.0, -4.8], "area_angstrom2": 92.2, "formula": "Ge48Ir21Si55V72", "electron_barrier_eV": 0.75, "hole_barrier_eV": 0.28, "interface_energy_J_per_m2": 0.85, "rough_electron_barriers_at_the_semiconductors_upper_and_lower_faces_from_the_field_in_its_middle_eV": [0.97, 0.54], "k_mesh": [4, 2, 1], "largest_force_eV_per_angstrom": 0.116, "relaxation_settled": true, "thickest_mixed_layer_angstrom": 1.0, "contact_atoms": 93, "contact_atoms_over_3.6_angstrom_from_the_semiconductors": 54, "structure_from_the_learned_potential": {"lattice_angstrom": [[7.841, 0.0, 0.0], [0.0, 11.762, 0.0], [-0.956, 1.805, 36.286]], "species": ["Ir", "Ir", "Ir", "Ir", "Ir", "Ir", "V", "V", "V", "V", "V", "V", "V", "V", "V", "V", "V", "V", "V", "V", "V", "V", "V", "V", "Si", "Si", "Si", "Si", "Si", "Si", "Ir", "Ir", "Ge", "Ge", "Ge", "Ge", "Ge", "Ge", "Si", "Si", "Si", "Si", "Si", "Si", "Ge", "Ge", "Ge", "Ge", "Ge", "Ge", "Si", "Si", "Si", "Si", "Si", "Si", "Ge", "Ge", "Ge", "Ge", "Ge", "Ge", "Si", "Si", "Si", "Si", "Si", "Si", "Ge", "Ge", "Ge", "Ge", "Ge", "Ge", "Si", "Si", "Si", "Si", "Si", "Si", "Ge", "Ge", "Ge", "Ge", "Ge", "Ge", "Si", "Si", "Si", "Si", "Si", "Si", "Ge", "Ge", "Ge", "Ge", "Ge", "Ge", "Si", "Si", "Si", "Si", "Si", "Si", "Ge", "Ge", "Ge", "Ge", "Ge", "Ge", "Si", "Si", "Si", "Si", "Si", "Si", "Ge", "Ge", "Ge", "Ge", "Ge", "Ge", "Ir", "Si", "Si", "Si", "Si", "Si", "Si", "Si", "V", "V", "V", "V", "V", "V", "V", "V", "V", "V", "V", "V", "V", "V", "V", "V", "V", "V", "Ir", "Ir", "Ir", "Ir", "Ir", "Ir", "V", "V", "V", "V", "V", "V", "V", "V", "V", "V", "V", "V", "V", "V", "V", "V", "V", "V", "Ir", "Ir", "Ir", "Ir", "Ir", "Ir", "V", "V", "V", "V", "V", "V", "V", "V", "V", "V", "V", "V", "V", "V", "V", "V", "V", "V"], "cartesian_positions_angstrom": [[0.033, 9.858, -15.483], [6.56, 5.936, -15.458], [3.98, 9.864, -15.475], [5.288, 2.018, -15.417], [2.647, 5.923, -15.414], [1.338, 2.016, -15.371], [5.923, 11.312, -14.622], [0.716, 7.427, -14.631], [5.92, 8.393, -14.613], [3.32, 0.564, -14.572], [0.686, 4.469, -14.51], [3.285, 3.48, -14.465], [2.013, 9.845, -13.919], [5.898, 3.987, -13.75], [3.298, 7.883, -13.739], [4.58, 5.964, -13.7], [0.735, 0.018, -13.698], [7.262, 1.988, -13.555], [7.25, 6.463, -12.975], [4.654, 1.554, -12.859], [7.316, 9.454, -12.846], [4.511, 10.24, -12.817], [1.994, 5.451, -12.772], [1.898, 2.516, -12.684], [6.429, 11.724, -12.293], [5.411, 7.933, -12.26], [1.27, 7.834, -12.234], [2.751, 0.176, -12.192], [7.787, 4.054, -12.132], [3.969, 3.944, -12.102], [1.927, 9.917, -11.358], [5.727, 5.417, -11.292], [3.566, 6.555, -10.856], [7.764, 1.601, -10.677], [0.257, 5.98, -10.528], [3.884, 1.975, -10.483], [4.09, 9.118, -10.438], [7.612, 10.617, -10.417], [1.892, 1.932, -9.168], [5.894, 1.992, -9.11], [1.956, 9.826, -9.022], [5.893, 5.811, -9.011], [2.068, 5.921, -8.994], [5.865, 9.814, -8.959], [1.972, 3.882, -7.707], [1.953, 0.032, -7.657], [5.938, 7.809, -7.645], [5.8, 0.049, -7.635], [5.915, 3.884, -7.618], [1.948, 7.87, -7.61], [3.88, 0.021, -6.228], [3.921, 3.908, -6.263], [3.943, 7.844, -6.257], [-0.03, 0.008, -6.272], [0.037, 3.917, -6.248], [0.01, 7.833, -6.217], [3.921, 1.96, -4.852], [3.921, 5.881, -4.852], [3.921, 9.802, -4.852], [0.0, 1.96, -4.852], [0.0, 5.881, -4.852], [0.0, 9.802, -4.852], [5.881, 9.802, -3.465], [5.881, 1.96, -3.465], [5.881, 5.881, -3.465], [1.96, 9.802, -3.465], [1.96, 1.96, -3.465], [1.96, 5.881, -3.465], [5.881, 0.0, -2.079], [5.881, 3.921, -2.079], [5.881, 7.841, -2.079], [1.96, 0.0, -2.079], [1.96, 3.921, -2.079], [1.96, 7.841, -2.079], [0.0, 7.841, -0.693], [0.0, 0.0, -0.693], [0.0, 3.921, -0.693], [3.921, 7.841, -0.693], [3.921, 0.0, -0.693], [3.921, 3.921, -0.693], [0.0, 9.802, 0.693], [0.0, 1.96, 0.693], [0.0, 5.881, 0.693], [3.921, 9.802, 0.693], [3.921, 1.96, 0.693], [3.921, 5.881, 0.693], [1.96, 5.881, 2.079], [1.96, 9.802, 2.079], [1.96, 1.96, 2.079], [5.881, 5.881, 2.079], [5.881, 9.802, 2.079], [5.881, 1.96, 2.079], [1.96, 7.841, 3.465], [1.96, 0.0, 3.465], [1.96, 3.921, 3.465], [5.881, 7.841, 3.465], [5.881, 0.0, 3.465], [5.881, 3.921, 3.465], [3.921, 3.921, 4.852], [3.921, 7.841, 4.852], [3.921, 0.0, 4.852], [7.841, 3.921, 4.852], [7.841, 7.841, 4.852], [7.841, 0.0, 4.852], [3.805, 5.883, 6.326], [3.861, 9.789, 6.293], [4.061, 1.937, 6.209], [7.77, 5.86, 6.188], [7.72, 9.81, 6.172], [8.092, 2.015, 6.293], [6.074, 1.949, 7.533], [1.778, 9.748, 7.549], [5.848, 5.906, 7.591], [5.845, 9.737, 7.683], [1.745, 5.96, 7.726], [2.289, 1.995, 7.84], [5.749, 3.881, 8.932], [1.533, 11.664, 8.961], [6.097, 11.773, 8.979], [1.192, 7.945, 9.026], [6.358, 7.763, 9.07], [1.333, 4.411, 9.605], [3.439, 2.978, 9.838], [3.836, 0.539, 9.893], [3.139, 5.829, 10.801], [1.595, 1.853, 10.835], [4.238, 9.635, 10.862], [5.671, 1.93, 10.864], [0.429, 9.676, 10.898], [6.879, 5.813, 10.912], [7.55, 0.275, 11.149], [7.555, 3.446, 11.297], [5.023, 7.343, 11.338], [2.325, 8.161, 11.363], [4.983, 4.301, 11.45], [2.364, 11.159, 11.458], [2.36, 3.836, 12.277], [4.979, 11.63, 12.285], [1.074, 5.772, 12.294], [3.653, 1.834, 12.324], [7.581, 7.736, 12.387], [6.269, 9.7, 12.352], [1.025, 1.36, 13.141], [6.281, 2.353, 13.171], [3.669, 6.268, 13.182], [1.055, 10.192, 13.215], [6.269, 5.288, 13.227], [3.646, 9.187, 13.218], [6.93, 11.665, 13.984], [0.399, 3.821, 13.988], [1.701, 7.731, 14.027], [4.308, 3.812, 14.02], [5.615, 7.733, 14.033], [3.012, 11.659, 14.019], [7.579, 9.207, 14.895], [2.346, 5.277, 14.871], [4.966, 1.361, 14.865], [7.588, 6.266, 14.896], [2.352, 2.357, 14.86], [4.97, 10.196, 14.879], [6.275, 3.814, 15.724], [1.046, 11.669, 15.714], [3.654, 7.728, 15.739], [4.962, 5.768, 15.747], [7.584, 1.865, 15.723], [2.352, 9.699, 15.744], [6.266, 8.222, 16.594], [1.046, 4.311, 16.581], [3.665, 0.4, 16.576], [1.046, 7.241, 16.602], [3.658, 3.326, 16.587], [6.282, 11.173, 16.57], [6.927, 5.774, 17.452], [1.701, 1.868, 17.43], [4.313, 9.699, 17.432], [2.999, 5.769, 17.45], [5.627, 1.866, 17.435], [0.392, 9.695, 17.431], [4.958, 7.238, 18.288], [7.578, 3.33, 18.303], [2.359, 11.177, 18.263], [4.97, 4.314, 18.3], [7.584, 0.394, 18.269], [2.35, 8.223, 18.294], [3.663, 1.878, 19.134], [6.271, 9.692, 19.124], [1.04, 5.766, 19.17], [2.35, 3.828, 19.181], [4.969, 11.664, 19.126], [7.577, 7.727, 19.161], [3.642, 6.268, 20.026], [6.288, 2.37, 20.025], [1.058, 10.181, 19.956], [6.274, 5.277, 20.045], [1.053, 1.393, 19.98], [3.65, 9.206, 19.999]]}, "structure_relaxed_in_r2scan": {"lattice_angstrom": [[7.841, 0.0, 0.0], [0.0, 11.762, 0.0], [-1.036, 1.81, 36.325]], "species": ["Ir", "Ir", "Ir", "Ir", "Ir", "Ir", "V", "V", "V", "V", "V", "V", "V", "V", "V", "V", "V", "V", "V", "V", "V", "V", "V", "V", "Si", "Si", "Si", "Si", "Si", "Si", "Ir", "Ir", "Ge", "Ge", "Ge", "Ge", "Ge", "Ge", "Si", "Si", "Si", "Si", "Si", "Si", "Ge", "Ge", "Ge", "Ge", "Ge", "Ge", "Si", "Si", "Si", "Si", "Si", "Si", "Ge", "Ge", "Ge", "Ge", "Ge", "Ge", "Si", "Si", "Si", "Si", "Si", "Si", "Ge", "Ge", "Ge", "Ge", "Ge", "Ge", "Si", "Si", "Si", "Si", "Si", "Si", "Ge", "Ge", "Ge", "Ge", "Ge", "Ge", "Si", "Si", "Si", "Si", "Si", "Si", "Ge", "Ge", "Ge", "Ge", "Ge", "Ge", "Si", "Si", "Si", "Si", "Si", "Si", "Ge", "Ge", "Ge", "Ge", "Ge", "Ge", "Si", "Si", "Si", "Si", "Si", "Si", "Ge", "Ge", "Ge", "Ge", "Ge", "Ge", "Ir", "Si", "Si", "Si", "Si", "Si", "Si", "Si", "V", "V", "V", "V", "V", "V", "V", "V", "V", "V", "V", "V", "V", "V", "V", "V", "V", "V", "Ir", "Ir", "Ir", "Ir", "Ir", "Ir", "V", "V", "V", "V", "V", "V", "V", "V", "V", "V", "V", "V", "V", "V", "V", "V", "V", "V", "Ir", "Ir", "Ir", "Ir", "Ir", "Ir", "V", "V", "V", "V", "V", "V", "V", "V", "V", "V", "V", "V", "V", "V", "V", "V", "V", "V"], "cartesian_positions_angstrom": [[0.113, 9.86, -15.487], [6.66, 5.931, -15.475], [4.078, 9.874, -15.507], [5.356, 2.015, -15.43], [2.716, 5.907, -15.453], [1.424, 2.01, -15.37], [5.992, 11.309, -14.636], [0.802, 7.444, -14.658], [6.011, 8.385, -14.641], [3.401, 0.543, -14.574], [0.776, 4.464, -14.514], [3.368, 3.486, -14.472], [2.112, 9.854, -13.933], [5.987, 3.981, -13.777], [3.411, 7.878, -13.872], [4.669, 5.953, -13.787], [0.797, 0.019, -13.727], [7.334, 1.99, -13.51], [7.349, 6.484, -12.982], [4.707, 1.57, -12.878], [7.387, 9.427, -12.846], [4.562, 10.192, -12.801], [2.119, 5.49, -12.735], [1.983, 2.51, -12.669], [6.483, 11.713, -12.28], [5.442, 7.883, -12.284], [1.403, 7.842, -12.27], [2.814, 0.152, -12.205], [7.867, 4.071, -12.14], [4.059, 3.959, -12.108], [1.912, 9.948, -11.371], [5.719, 5.49, -11.32], [3.564, 6.469, -10.577], [7.753, 1.605, -10.651], [0.211, 5.985, -10.526], [3.896, 1.97, -10.497], [4.01, 8.998, -10.438], [7.597, 10.586, -10.4], [1.887, 1.938, -9.163], [5.884, 1.994, -9.102], [1.928, 9.841, -9.01], [5.785, 5.822, -9.0], [1.967, 5.896, -8.894], [5.801, 9.803, -8.992], [1.927, 3.853, -7.662], [1.963, 0.034, -7.652], [5.899, 7.816, -7.65], [5.801, 0.04, -7.648], [5.864, 3.889, -7.618], [1.898, 7.894, -7.594], [3.89, 0.024, -6.223], [3.897, 3.9, -6.247], [3.914, 7.848, -6.256], [-0.03, 0.006, -6.275], [-0.013, 3.912, -6.238], [-0.03, 7.837, -6.206], [3.921, 1.96, -4.852], [3.921, 5.881, -4.852], [3.921, 9.802, -4.852], [0.0, 1.96, -4.852], [0.0, 5.881, -4.852], [0.0, 9.802, -4.852], [5.881, 9.802, -3.465], [5.881, 1.96, -3.465], [5.881, 5.881, -3.465], [1.96, 9.802, -3.465], [1.96, 1.96, -3.465], [1.96, 5.881, -3.465], [5.881, 0.0, -2.079], [5.881, 3.921, -2.079], [5.881, 7.841, -2.079], [1.96, 0.0, -2.079], [1.96, 3.921, -2.079], [1.96, 7.841, -2.079], [0.0, 7.841, -0.693], [0.0, 0.0, -0.693], [0.0, 3.921, -0.693], [3.921, 7.841, -0.693], [3.921, 0.0, -0.693], [3.921, 3.921, -0.693], [0.0, 9.802, 0.693], [0.0, 1.96, 0.693], [0.0, 5.881, 0.693], [3.921, 9.802, 0.693], [3.921, 1.96, 0.693], [3.921, 5.881, 0.693], [1.96, 5.881, 2.079], [1.96, 9.802, 2.079], [1.96, 1.96, 2.079], [5.881, 5.881, 2.079], [5.881, 9.802, 2.079], [5.881, 1.96, 2.079], [1.96, 7.841, 3.465], [1.96, 0.0, 3.465], [1.96, 3.921, 3.465], [5.881, 7.841, 3.465], [5.881, 0.0, 3.465], [5.881, 3.921, 3.465], [3.921, 3.921, 4.852], [3.921, 7.841, 4.852], [3.921, 0.0, 4.852], [7.841, 3.921, 4.852], [7.841, 7.841, 4.852], [7.841, 0.0, 4.852], [3.798, 5.883, 6.323], [3.857, 9.79, 6.293], [4.056, 1.938, 6.204], [7.77, 5.859, 6.191], [7.727, 9.811, 6.167], [8.115, 2.011, 6.293], [6.081, 1.97, 7.504], [1.776, 9.746, 7.563], [5.843, 5.893, 7.578], [5.85, 9.748, 7.663], [1.743, 5.955, 7.742], [2.309, 1.985, 7.849], [5.732, 3.886, 8.93], [1.524, 11.675, 8.968], [6.031, 11.797, 8.944], [1.128, 7.941, 9.004], [6.354, 7.769, 9.018], [1.362, 4.384, 9.607], [3.467, 2.944, 9.87], [3.819, 0.539, 9.888], [3.138, 5.863, 10.783], [1.568, 1.869, 10.815], [4.232, 9.636, 10.871], [5.668, 1.941, 10.869], [0.422, 9.66, 10.89], [6.902, 5.865, 10.898], [7.549, 0.271, 11.134], [7.562, 3.481, 11.302], [5.047, 7.367, 11.348], [2.313, 8.165, 11.388], [5.012, 4.339, 11.453], [2.362, 11.162, 11.491], [2.357, 3.852, 12.263], [4.983, 11.634, 12.3], [1.085, 5.79, 12.321], [3.648, 1.831, 12.338], [7.594, 7.746, 12.431], [6.272, 9.695, 12.357], [1.043, 1.382, 13.128], [6.277, 2.351, 13.177], [3.663, 6.272, 13.177], [1.046, 10.194, 13.231], [6.285, 5.314, 13.236], [3.659, 9.202, 13.24], [6.947, 11.669, 13.981], [0.393, 3.821, 13.998], [1.718, 7.739, 14.052], [4.319, 3.817, 14.018], [5.604, 7.74, 14.051], [3.006, 11.663, 14.035], [7.584, 9.212, 14.902], [2.361, 5.277, 14.893], [4.976, 1.373, 14.884], [7.594, 6.268, 14.909], [2.355, 2.362, 14.876], [4.97, 10.217, 14.891], [6.279, 3.824, 15.737], [1.052, 11.677, 15.727], [3.66, 7.731, 15.754], [4.964, 5.77, 15.748], [7.591, 1.875, 15.716], [2.356, 9.709, 15.748], [6.268, 8.219, 16.603], [1.052, 4.314, 16.592], [3.665, 0.401, 16.586], [1.051, 7.243, 16.609], [3.664, 3.329, 16.587], [6.291, 11.186, 16.576], [6.929, 5.776, 17.468], [1.703, 1.874, 17.444], [4.323, 9.7, 17.439], [3.002, 5.771, 17.47], [5.63, 1.872, 17.444], [0.395, 9.704, 17.44], [4.966, 7.237, 18.308], [7.585, 3.337, 18.33], [2.367, 11.182, 18.283], [4.972, 4.31, 18.322], [7.588, 0.405, 18.29], [2.352, 8.222, 18.311], [3.668, 1.881, 19.161], [6.279, 9.703, 19.147], [1.044, 5.766, 19.208], [2.349, 3.827, 19.205], [4.985, 11.671, 19.138], [7.576, 7.732, 19.166], [3.655, 6.262, 20.034], [6.277, 2.377, 20.039], [1.06, 10.186, 19.97], [6.279, 5.28, 20.058], [1.048, 1.393, 20.0], [3.674, 9.211, 19.981]]}}], "notes_on_the_results": {"notes": ["at hole barriers under 0.13 eV the Fermi level is inside r²SCAN's own valence band, whose holes may hold the barrier up", "the search could add or remove atoms at the chemical potentials given, as if from a reservoir, and the interface energy includes what that gained; had the two crystals been their only source, with pure elements left over, the same cells would give 1.15 J/m², or less if those elements reacted in turn"]}, "run_times": ["structure search with the learned potential PET-MAD, 2 runs (193 to 196 atoms): 1,066 to 1,263 s each on 16 vCPUs (AMD EPYC).", "r²SCAN relaxation in our DFT code (196 atoms): 335 s on 16 vCPUs (AMD EPYC).", "r²SCAN single point in our DFT code (196 atoms): 247 s on 60 vCPUs (AMD EPYC)."]}